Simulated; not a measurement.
{"title": "Selective deposition: MoO₂Cl₂ [dichlorodioxomolybdenum] on a layer of the inhibitor PhSH [benzenethiol] on bare TiN(100)", "layer": {"each_molecule_binds_by": "PhSH → C₆H₅S* + ½ H₂", "molecules_in_the_full_cell": 5, "molecules_per_nm2": 2.8, "note": "The layer is taken as given here, whether or not it would form and last at a process's temperature."}, "notation": "A star marks what is bound to the surface, and an inhibitor's group is written as its formula in square brackets.", "series": [{"series": "Selective deposition: MoO₂Cl₂ [dichlorodioxomolybdenum] on a layer of PhSH [benzenethiol] on each surface", "what_changes": "the surface"}, {"series": "Selective deposition: each precursor on a layer of PhSH [benzenethiol] on bare TiN(100)", "what_changes": "the precursor"}, {"series": "Selective deposition: MoO₂Cl₂ [dichlorodioxomolybdenum] on a layer of each inhibitor on bare TiN(100)", "what_changes": "the inhibitor"}], "method": {"slab": "The slab was cut from the bulk crystal, with 4 atomic layers. The lowest 2 are held at the bulk's places. Its pattern was then repeated in a wider cell. Learned potentials proposed the layer's packing. For this record DFT relaxed all but the 80 held atoms of the slab's 220 (Ti₈₀C₃₀H₂₅N₈₀S₅), in a periodic cell of 13.36 by 13.36 Å at 90° (1.78 nm²) that is 27.5 Å high. Those atoms and that height are the full layer's.", "dft": "Plane-wave PAW DFT, with a cutoff of 540 eV (around which the plane waves fade out), a 2×2 mesh of k-points shifted from Γ by 0.5 and 0.5 of a step, Gaussian smearing of 0.2 eV and a dipole correction. Each gas is one molecule in a box, at the same cutoff. Structures were converged on r²SCAN+rVV10's own forces, to 0.05 eV/Å, or at worst 0.1, unless a doubt says otherwise, by our optimiser, in which a learned potential only chooses the next point. Each energy is then a single point with a search for lower electronic states, magnetic ones included. The values in optB88-vdW and rev-vdW-DF2 are such single points on r²SCAN+rVV10's structures, and not those methods' own minima or saddles.", "search": "The structures were proposed by the potential PET-MAD (PET-MAD-S 1.6, learned from r²SCAN without spin), with D3(BJ) added. For binding, the whole precursor was dropped on the layer from up to 24 starts, and the lowest were briefly annealed with the layer. A reaction's own start counts as bound too, unless the potential's way in to it has a hump that would hinder it. A lower start behind such a hump is noted, or listed as a reaction if it binds by over 1.8 eV. Each search's energies count from the lowest, in DFT, of a few forms of the layer alone, among them any lower one that it had itself made. These reactions were searched, unless a note says otherwise: the sort that is fastest on the clean face and up to two others, at the roomiest places that the layer leaves, and the likeliest of a few sorts of attack on the inhibitor. For each, the precursor was lowered into the layer from up to 24 starts, held with its bonds half made, and annealed. The lowest structures were climbed to saddles, or scanned along those bonds. Where the top was low, the precursor was also drawn back out by stages, to look for a higher point on its way in. DFT then converged the best path's top and its products, but didn't follow the path between them. A saddle has a negative curvature in DFT along the reacting bonds, and may have soft unstable motions besides. Where none was reached, the top is a structure that springs held, without the springs' energy, which can lie above or below the true saddle. Where the way in has a top too, the values are for the one whose free energy at 500 K is estimated to be higher, and each rate takes whichever is higher by its own method and temperature. A second learned potential also annealed some of the best structures, and its structure is used where DFT found that clearly lower. A lower pose or path, or another reaction altogether, may exist.", "states": "All of these are r²SCAN+rVV10's, unless a key names another method. An atom's number is its place in the cell, and a bonded neighbour is any atom within about 1.3 times the sum of the covalent radii, which at a saddle can be a mere contact. Energies count from the surface before the step, with any arriving gas far away. The dipole is the whole cell's, and is positive where its positive end is on top. The room above a site is the mean distance to the inhibitors' nearest heavy atom from points 1.5, 3 and 4.5 Å above it, each counted up to 6 Å. Positions are those of the precursor and the atoms that hold it, with the vacuum along +z.", "rates": "Rates are by transition-state theory, from each named method's energies on r²SCAN+rVV10's structures, with a value for each temperature. The spread is the range of the methods' logarithms. rev-vdW-DF2 and optB88-vdW are close kin, so their agreement shows little. Gases are ideal, with their translation, rigid rotation, symmetry number and spin. Vibrations from the clean face are r²SCAN+rVV10's harmonic ones for the same sort of state without the inhibitor, so they leave out any entropy that crowding takes. Estimated vibrations come from a rule of ours, which turns a gas's rigid motions into soft vibrations and is fitted to calculated ones, so their prefactors are only typical ones. On 919 calculated states, most of them outside that fit, it misses the free energy's thermal part by 12% on average (about 13-fold in a rate at 280 °C), and by far more with bulky ligands, so it's shifted to match a like calculated state where there is one. Every site is taken to cover 0.2 nm², to match the calculated one, to ignore its neighbours and to trap each molecule that strikes it while it's empty. Desorption follows from that by detailed balance. “At once” marks a constant over kT/h, about 10¹³ s⁻¹, where this theory fails and no spread is given. A reaction's rate is how fast an unreacted site is converted for good, if that were its only reaction. A product can fall back until its by-product leaves, or until a further step uses it up, which is assumed to take a second. Only the time that a site spends unreacted is counted, so a rate can exceed that step's. The rate includes the wait for a molecule, so it can't exceed the collisions, and methods that all reach that limit may still differ on the barrier. Tunnelling, other conformers and a weakly bound molecule's free gliding are left out, so the spread isn't the whole error. These are single steps on an ideal face, and not rates of growth."}, "known_errors": ["This method's transition states missed our check against measurements: r²SCAN+rVV10 put 18 of 19, mostly of small molecules on silicon and metals, lower against the gas than experiments do, and was off by 0.38 eV on average (76% of their mean size, or 3.7 decades in a rate at 250 °C), and rev-vdW-DF2 by 0.30 eV (59%). A second check judged r²SCAN+rVV10's mean errors by pass marks that we fixed beforehand. Its measurements are mostly of small molecules, and its desorptions mostly of weakly bound ones, near 200 K. The 55 free-energy barriers to desorption from metals were 22% off, mostly too high, which passes, but is no better than guessing one value for all (rev-vdW-DF2 was 30% off, mostly too low, and misses). Without Au and Ag r²SCAN+rVV10's error is 32%, which would miss. The 31 on bare oxides and graphite were 18% off, which passes (rev-vdW-DF2 was 29% off, and misses). The 20 prefactors of desorption were 1.5 decades off, mostly too high, which only just passes, but is no better than guessing one value for all. The 16 free-energy barriers to a first reaction on metals were 26% off, mostly too low, which misses (rev-vdW-DF2 was 26% off, mostly too low, and misses). The 14 free-energy barriers to a layer's decomposition on metals were 51% off, mostly too high, which misses, and is no better than guessing one value for all (rev-vdW-DF2 was 50% off, and misses). The worst was four times too high, in a perfect layer that left its fragments no free site, and 3 more layers gave no value. The 10 chances that a precursor reacts at a collision were 4.2 decades off, too high in 8, which misses, and is no better than guessing one value for all (rev-vdW-DF2 was 4.0 decades off, too high in 8, and misses). About half of those references are our estimates from the dose that saturates a face, whereas the calculation is for its best site. The 12 chances that H₂ or CH₄ reacts at a collision with a metal were 1.6 decades off, too high in 12, which passes (rev-vdW-DF2 was 1.0 decades off, too high in 10, and passes). The 43 full layers' densities were 27% off, which misses. On metals the outcome was right for 42 of 43 molecules that react on heating, and 18 of 27 that leave whole, which misses. Another 5 of its slowest cases hadn't ended. No rate was checked for a precursor of Mo, Ru or Hf, on a native oxide, or for any precursor on a layer.", "The layer is one packing in a small periodic cell, on an ideal slab, and a missing molecule repeats in every cell. A real layer has a range of gaps, and boundaries and dirt, and can spread aside to make room. A co-reactant can also change it, as by hydrolysing a silane's remaining ligands. So these numbers don't say whether a real film grows. No barrier in a layer has been checked against a measurement.", "Forty cases on layers were searched again, from another seed and with twice the effort. In r²SCAN+rVV10, 76 bound states moved by 0.06 eV on average (5% of the binding), and three were lower by 0.2 to 0.9 eV. 126 reactions' tops moved by 0.15 eV (13% of their mean distance from the gas's level): 12 were lower by 0.2 to 1.3 eV, and 14 higher by 0.2 to 1.0. So the fastest rate at 250 °C moved over a hundredfold on 17 of 75 faces. Both searches share their potentials and their rules for sites, and can miss the same path.", "Outside the rates, energies are electronic ones, extrapolated to no smearing, with no zero-point, thermal or entropy terms and no spin–orbit coupling. They hold for this slab and coverage, and the slab's size wasn't varied for this case.", "These are calculated steps on ideal slabs, and no forecast of whether or where a film grows, even where the methods agree. A rule that we built on such steps called 22 of 50 published cases of selective deposition rightly (44%), where always saying “no selectivity” gets 25."], "on_the_full_layer": {"the_layer_alone": {"room_above_the_roomiest_site_Å": 2.6, "work_function_eV": 3.99, "dipole_e_Å": -1.47}, "binding": {"value": {"quantity": "adsorption energy of the whole precursor, which is negative where it binds", "eV": {"optB88-vdW": -1.36, "rev-vdW-DF2": -1.07}}, "held_by": "bonding of its O to the face's Ti and bonding of its Mo to an inhibitor's S", "shortest_distances_Å": {"its O to the face's Ti": 1.82, "its Mo to an inhibitor's S": 2.42}, "height_of_its_Mo_above_the_undisturbed_layer's_highest_heavy_atom_Å": -2.7, "bader_charge_of_the_bound_molecule_e": -0.91}, "reactions": [{"sort": "scission of its Mo–Cl bond", "equation": "MoO₂Cl₂ → MoO₂Cl* + Cl*"}], "not_searched": ["No further reaction was searched, since in the learned potential the precursor reacts freely with the face itself."], "rates": {"celsius": [250, 400, 550], "log10_collisions_with_a_site_per_second": [4.1], "the_whole_molecule": {"vibrations": "estimated", "entropy_of_adsorption_J_per_mol_K_at_400_C_and_1_bar": -214, "desorption": {"log10_prefactor_per_second_at_400_C": 19.1, "arrhenius_activation_energy_eV_at_400_C": {"r²SCAN+rVV10": 1.49, "optB88-vdW": 1.29}, "log10_rate_constant_per_second": {"rev-vdW-DF2": [9.4, 11.6, 13.0], "optB88-vdW": [6.7, 9.5, 11.2]}}, "log10_share_of_sites_taken_if_it_did_not_react": {"r²SCAN+rVV10": [-0.6, -3.8, -5.9], "rev-vdW-DF2": [-5.2, -7.4, -8.8], "optB88-vdW": [-2.5, -5.3, -7.1], "spread": [4.6, 3.6, 2.9]}}, "reactions": [{"equation": "MoO₂Cl₂ → MoO₂Cl* + Cl*"}]}}, "on_the_layer_with_one_molecule_missing": {"the_layer_alone": {"room_above_the_roomiest_site_Å": 3.4, "work_function_eV": 3.97, "dipole_e_Å": -1.45}, "binding": {"doubts": ["Some of these results are doubtful; see the notes after them."], "value": {"quantity": "adsorption energy of the whole precursor, which is negative where it binds", "eV": {"r²SCAN+rVV10": -4.02, "optB88-vdW": -3.72, "rev-vdW-DF2": -3.54}, "agreement": "The slab's 3 methods with dispersion agree on the sign, and span 0.48 eV, or 12% of r²SCAN+rVV10's value."}, "held_by": "bonding of its O to the face's Ti, bonding of its Mo to the face's N, bonding of its Cl to the face's Ti and bonding of its Mo to an inhibitor's S", "shortest_distances_Å": {"its Mo to the face's N": 2.12, "its O to the face's Ti": 1.83}, "height_of_its_Mo_above_the_undisturbed_layer's_highest_heavy_atom_Å": -1.3, "bader_charge_of_the_bound_molecule_e": -1.38, "notes": ["optB88-vdW's values are less sure, since the program warned of the bound precursor (density in vacuum).", "rev-vdW-DF2's values are less sure, since the program warned of the bound precursor (density in vacuum)."], "notes_on_the_results": {"doubts": ["The program warned of the electronic state or energy of the bound precursor (density in vacuum)."]}}, "reactions": [{"sort": "scission of its Mo–Cl bond", "equation": "MoO₂Cl₂ → MoO₂Cl* + Cl*", "outcome": "Its products didn't keep their bonds as DFT relaxed them."}], "not_searched": ["No further reaction was searched, since in the learned potential the precursor reacts freely with the face itself."], "note_on_the_rates": "The bound precursor hardly leaves at these temperatures, so its metal is taken up however slowly it then reacts.", "rates": {"celsius": [250, 400, 550], "gas_pressure_Pa": 10, "log10_collisions_with_a_site_per_second": [4.2, 4.2, 4.1], "the_whole_molecule": {"vibrations": "estimated", "entropy_of_adsorption_J_per_mol_K_at_400_C_and_1_bar": -214, "desorption": {"log10_prefactor_per_second_at_400_C": 19.1, "arrhenius_activation_energy_eV_at_400_C": {"r²SCAN+rVV10": 3.95, "rev-vdW-DF2": 3.46, "optB88-vdW": 3.65}, "log10_rate_constant_per_second": {"r²SCAN+rVV10": [-19.0, -10.5, -5.1], "rev-vdW-DF2": [-14.3, -6.8, -2.1], "optB88-vdW": [-16.0, -8.2, -3.2], "spread": [4.7, 3.7, 3.0]}}, "log10_share_of_sites_taken_if_it_did_not_react": {"r²SCAN+rVV10": [0.0, 0.0, 0.0], "rev-vdW-DF2": [0.0, 0.0, 0.0], "optB88-vdW": [0.0, 0.0, 0.0], "spread": [0.0, 0.0, 0.0]}}}, "notes_on_the_results": {"doubts": ["No reaction with lasting products was found, which doesn't show that there is none."]}}, "run_times": ["annealing of the layer with the learned potential PET-MAD and D3(BJ), 2 runs (208 to 220 atoms): 441 to 532 s each on 16 vCPUs (AMD EPYC, Intel Xeon).", "search for the precursor's poses on the layer with the learned potential PET-MAD and D3(BJ), 2 runs (213 to 225 atoms): 782 to 1,444 s each on 16 vCPUs (AMD EPYC, Intel Xeon).", "search for the precursor's reaction in the layer with the learned potential PET-MAD and D3(BJ), 2 runs (213 to 225 atoms): 3,878 to 5,413 s each on 16 vCPUs (AMD EPYC, Intel Xeon).", "r²SCAN+rVV10 relaxation of a molecule in the DFT code, with the learned potential PET-MAD choosing the steps (5 atoms): 22 s on 8 vCPUs (AMD EPYC).", "r²SCAN+rVV10 single point of a molecule in the DFT code, with a search for lower electronic states (5 atoms): 33 s on 8 vCPUs (AMD EPYC).", "r²SCAN+rVV10 relaxation, with the learned potential PET-MAD choosing the steps, 9 runs (208 to 225 atoms): 125 to 3,730 s each on 16 vCPUs (AMD EPYC, Intel Xeon).", "anneals by molecular dynamics, and relaxations with a learned potential, and not DFT, 5 runs (213 to 225 atoms): 155 to 202 s each on one shared H100.", "r²SCAN+rVV10 single point, with a search for lower electronic states, 7 runs (208 to 225 atoms): 896 to 1,897 s each on 16 vCPUs (AMD EPYC, Intel Xeon).", "r²SCAN+rVV10 relaxation, with the learned potential PET-MAD choosing the steps (225 atoms): 1,794 s on 32 vCPUs (Intel Xeon).", "r²SCAN+rVV10 single point, with a search for lower electronic states, 2 runs (220 to 225 atoms): 921 to 1,262 s each on 32 vCPUs (AMD EPYC, Intel Xeon).", "a run of the DFT code that needed more memory, 3 runs (220 to 225 atoms): 859 to 1,206 s each on 16 vCPUs (AMD EPYC, Intel Xeon).", "r²SCAN+rVV10 search for a saddle in the DFT code, with the learned potential PET-MAD choosing the steps, 4 runs (213 to 225 atoms): 390 to 2,136 s each on 16 vCPUs (AMD EPYC, Intel Xeon).", "rev-vdW-DF2 single point, with a search for lower electronic states, 6 runs (208 to 225 atoms): 349 to 1,250 s each on 16 vCPUs (AMD EPYC, Intel Xeon).", "optB88-vdW single point, with a search for lower electronic states, 6 runs (208 to 225 atoms): 561 to 2,006 s each on 16 vCPUs (AMD EPYC, Intel Xeon).", "rev-vdW-DF2 single point of a molecule in the DFT code, with a search for lower electronic states (5 atoms): 16 s on 8 vCPUs (AMD EPYC).", "optB88-vdW single point of a molecule in the DFT code, with a search for lower electronic states (5 atoms): 15 s on 8 vCPUs (AMD EPYC).", "rev-vdW-DF2 single point, with a search for lower electronic states, 2 runs (225 atoms): 232 to 322 s each on 32 vCPUs (AMD EPYC).", "optB88-vdW single point, with a search for lower electronic states, 2 runs (225 atoms): 463 to 657 s each on 32 vCPUs (Intel Xeon)."]}